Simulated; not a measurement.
{"series": "added HX (4.0 per nm², or 1/4 for each (1×1) cell of the unreconstructed face), on bare diamond(100), with symmetric dimers (2×1)", "what_changes": "the halogen X", "about": "These values are gathered from the members' own records, and the series may have further members that aren't given here. A pair of members is compared in the methods that have both. The methods disagree on it if two put it in opposite orders, each by more than any stated margin, and it's otherwise too close to tell if one is within that margin. Signs are counted likewise. A percentage is null where the mean size is within the margin. Agreement between methods doesn't show that they're right.", "quantities": [{"quantity": "the mean energy of HX(g) → HX(surface, split or whole), in eV", "methods_and_checks": ["r²SCAN+rVV10, on the lowest structures that a search on learned potentials and DFT's relaxations found. A mean or a change counts from the starting surface. RPBE, rev-vdW-DF2 and HSE06 are single points on the r²SCAN+rVV10 structures and lattice, and of those only rev-vdW-DF2 has dispersion. The cell keeps the untreated lattice, so a modified layer can be strained. Energies have no zero-point, thermal or spin–orbit terms, and none is a barrier. Against measurements, r²SCAN+rVV10 overbound atoms on metals by a mean 12% of their bonds (28% for halogens), where RPBE erred by 5%, and its shifts of levels were off by 38%. Both missed our marks. No binding energy was checked on a semiconductor."], "members": [{"member": "F", "note": "The added atoms lie on the surface, and break none of its back bonds. Still whole: 0 of the 4 HF.", "r²SCAN+rVV10": -3.3, "RPBE": -2.73, "rev-vdW-DF2": -3.08, "HSE06": -3.21}, {"member": "Cl", "note": "The added atoms lie on the surface, and break none of its back bonds. Still whole: 0 of the 4 HCl.", "r²SCAN+rVV10": -3.47, "RPBE": -2.73, "rev-vdW-DF2": -3.3, "HSE06": -3.27}], "agreement": {"margin": 0.03, "all methods": {"on_each_member's_sign": {"agree": 2, "disagree": 0}, "on_each_pair's_order": {"agree": 0, "disagree": 0, "too_close_to_tell": 1}}, "RPBE against r²SCAN+rVV10": {"on_each_member's_sign": {"agree": 2, "disagree": 0}, "on_each_pair's_order": {"agree": 0, "disagree": 0, "too_close_to_tell": 1}, "mean_difference": 0.655, "mean_absolute_difference_as_percent_of_the_mean_size": 19.4, "mean_absolute_difference_in_changes_between_members_as_percent_of_their_mean_size": 100.0}, "rev-vdW-DF2 against r²SCAN+rVV10": {"on_each_member's_sign": {"agree": 2, "disagree": 0}, "on_each_pair's_order": {"agree": 1, "disagree": 0}, "mean_difference": 0.195, "mean_absolute_difference_as_percent_of_the_mean_size": 5.8, "mean_absolute_difference_in_changes_between_members_as_percent_of_their_mean_size": 29.4}, "HSE06 against r²SCAN+rVV10": {"on_each_member's_sign": {"agree": 2, "disagree": 0}, "on_each_pair's_order": {"agree": 1, "disagree": 0}, "mean_difference": 0.145, "mean_absolute_difference_as_percent_of_the_mean_size": 4.3, "mean_absolute_difference_in_changes_between_members_as_percent_of_their_mean_size": 64.7}}}, {"quantity": "the rise of the vacuum level over the slab's inside, in eV", "methods_and_checks": ["r²SCAN+rVV10, on the lowest structures that a search on learned potentials and DFT's relaxations found. A mean or a change counts from the starting surface. RPBE, rev-vdW-DF2 and HSE06 are single points on the r²SCAN+rVV10 structures and lattice, and of those only rev-vdW-DF2 has dispersion. The cell keeps the untreated lattice, so a modified layer can be strained. Energies have no zero-point, thermal or spin–orbit terms, and none is a barrier. Against measurements, r²SCAN+rVV10 overbound atoms on metals by a mean 12% of their bonds (28% for halogens), where RPBE erred by 5%, and its shifts of levels were off by 38%. Both missed our marks. No binding energy was checked on a semiconductor."], "members": [{"member": "F", "r²SCAN+rVV10": -0.17, "RPBE": -0.26, "rev-vdW-DF2": -0.28, "HSE06": -0.17}, {"member": "Cl", "r²SCAN+rVV10": -0.27, "RPBE": -0.34, "rev-vdW-DF2": -0.43, "HSE06": -0.31}], "agreement": {"margin": 0.03, "all methods": {"on_each_member's_sign": {"agree": 2, "disagree": 0}, "on_each_pair's_order": {"agree": 1, "disagree": 0}}, "RPBE against r²SCAN+rVV10": {"on_each_member's_sign": {"agree": 2, "disagree": 0}, "on_each_pair's_order": {"agree": 1, "disagree": 0}, "mean_difference": -0.08, "mean_absolute_difference_as_percent_of_the_mean_size": 36.4, "mean_absolute_difference_in_changes_between_members_as_percent_of_their_mean_size": 20.0}, "rev-vdW-DF2 against r²SCAN+rVV10": {"on_each_member's_sign": {"agree": 2, "disagree": 0}, "on_each_pair's_order": {"agree": 1, "disagree": 0}, "mean_difference": -0.135, "mean_absolute_difference_as_percent_of_the_mean_size": 61.4, "mean_absolute_difference_in_changes_between_members_as_percent_of_their_mean_size": 50.0}, "HSE06 against r²SCAN+rVV10": {"on_each_member's_sign": {"agree": 2, "disagree": 0}, "on_each_pair's_order": {"agree": 1, "disagree": 0}, "mean_difference": -0.02, "mean_absolute_difference_as_percent_of_the_mean_size": 9.1, "mean_absolute_difference_in_changes_between_members_as_percent_of_their_mean_size": 40.0}}}, {"quantity": "the energy to take off CX(g), in eV", "methods_and_checks": ["r²SCAN+rVV10. Each value is one local removal from the lowest structure that a search found, with ligands from within 5 Å. What stays behind was only relaxed, so a value is an upper bound, and can jump by several eV between members with the atom that was within reach and how well its hole heals. All the methods share those structures, so their agreement doesn't make such a jump a trend in etching. None has been checked against a measurement. RPBE, rev-vdW-DF2 and HSE06 are single points on the r²SCAN+rVV10 structures and lattice, and of those only rev-vdW-DF2 has dispersion. The cell keeps the untreated lattice, so a modified layer can be strained. Energies have no zero-point, thermal or spin–orbit terms, and none is a barrier."], "members": [{"member": "F", "note": "Bonds cut: 3 C–C. It had 1 of its 1 ligand already. Its own record lists a doubt.", "r²SCAN+rVV10": 8.41, "RPBE": 7.87, "rev-vdW-DF2": 8.7, "HSE06": 8.77}, {"member": "Cl", "note": "Bonds cut: 3 C–C. It had 1 of its 1 ligand already. Its own record lists a doubt.", "r²SCAN+rVV10": 8.64, "RPBE": 7.86, "rev-vdW-DF2": 8.94, "HSE06": 8.9}], "agreement": {"margin": 0.03, "all methods": {"on_each_member's_sign": {"agree": 2, "disagree": 0}, "on_each_pair's_order": {"agree": 0, "disagree": 0, "too_close_to_tell": 1}}, "RPBE against r²SCAN+rVV10": {"on_each_member's_sign": {"agree": 2, "disagree": 0}, "on_each_pair's_order": {"agree": 0, "disagree": 0, "too_close_to_tell": 1}, "mean_difference": -0.66, "mean_absolute_difference_as_percent_of_the_mean_size": 7.7, "mean_absolute_difference_in_changes_between_members_as_percent_of_their_mean_size": 104.3}, "rev-vdW-DF2 against r²SCAN+rVV10": {"on_each_member's_sign": {"agree": 2, "disagree": 0}, "on_each_pair's_order": {"agree": 1, "disagree": 0}, "mean_difference": 0.295, "mean_absolute_difference_as_percent_of_the_mean_size": 3.5, "mean_absolute_difference_in_changes_between_members_as_percent_of_their_mean_size": 4.3}, "HSE06 against r²SCAN+rVV10": {"on_each_member's_sign": {"agree": 2, "disagree": 0}, "on_each_pair's_order": {"agree": 1, "disagree": 0}, "mean_difference": 0.31, "mean_absolute_difference_as_percent_of_the_mean_size": 3.6, "mean_absolute_difference_in_changes_between_members_as_percent_of_their_mean_size": 43.5}}}, {"quantity": "the energy to take off CX₂(g), in eV", "methods_and_checks": ["r²SCAN+rVV10. Each value is one local removal from the lowest structure that a search found, with ligands from within 5 Å. What stays behind was only relaxed, so a value is an upper bound, and can jump by several eV between members with the atom that was within reach and how well its hole heals. All the methods share those structures, so their agreement doesn't make such a jump a trend in etching. None has been checked against a measurement. RPBE, rev-vdW-DF2 and HSE06 are single points on the r²SCAN+rVV10 structures and lattice, and of those only rev-vdW-DF2 has dispersion. The cell keeps the untreated lattice, so a modified layer can be strained. Energies have no zero-point, thermal or spin–orbit terms, and none is a barrier."], "members": [{"member": "F", "note": "Bonds cut: 2 C–F and 3 C–C. It had none of its 2 ligands, and took 2 from other atoms.", "r²SCAN+rVV10": 8.4, "RPBE": 7.39, "rev-vdW-DF2": 8.32, "HSE06": 8.51}, {"member": "Cl", "note": "Bonds cut: 2 C–Cl and 3 C–C. It had none of its 2 ligands, and took 2 from other atoms.", "r²SCAN+rVV10": 9.37, "RPBE": 7.85, "rev-vdW-DF2": 9.24, "HSE06": 9.27}], "agreement": {"margin": 0.03, "all methods": {"on_each_member's_sign": {"agree": 2, "disagree": 0}, "on_each_pair's_order": {"agree": 1, "disagree": 0}}, "RPBE against r²SCAN+rVV10": {"on_each_member's_sign": {"agree": 2, "disagree": 0}, "on_each_pair's_order": {"agree": 1, "disagree": 0}, "mean_difference": -1.27, "mean_absolute_difference_as_percent_of_the_mean_size": 14.2, "mean_absolute_difference_in_changes_between_members_as_percent_of_their_mean_size": 52.6}, "rev-vdW-DF2 against r²SCAN+rVV10": {"on_each_member's_sign": {"agree": 2, "disagree": 0}, "on_each_pair's_order": {"agree": 1, "disagree": 0}, "mean_difference": -0.105, "mean_absolute_difference_as_percent_of_the_mean_size": 1.2, "mean_absolute_difference_in_changes_between_members_as_percent_of_their_mean_size": 5.2}, "HSE06 against r²SCAN+rVV10": {"on_each_member's_sign": {"agree": 2, "disagree": 0}, "on_each_pair's_order": {"agree": 1, "disagree": 0}, "mean_difference": 0.005, "mean_absolute_difference_as_percent_of_the_mean_size": 1.2, "mean_absolute_difference_in_changes_between_members_as_percent_of_their_mean_size": 21.6}}}]}